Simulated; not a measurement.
{"formula": "Zn2SnSiAs4", "space_group": "I-4", "property": "point defect", "of": {"defect": "Al on Sn's site"}, "method": {"name": "HSE06 supercell at one k-point, with the atoms held where r²SCAN left them after a search in PBEsol, and corrected for its size", "program": "VASP 6.6.1, with our DFT code for the band gap and the permittivities, and pydefect 0.10.1 for the correction", "known_error": "Only two deep acceptors' levels were checked, which were 0.06 and 0.13 eV deeper than measured."}, "notes": ["Charges from +1 to −1 were calculated, in a supercell of 48 atoms whose images lie 10.7 Å apart. There, at one mean-value k-point, away from Γ, VASP relaxed nine defect structures with PBEsol, and then, with r²SCAN, the best at each charge that the defect held. A relaxation stops, often at its first step in the second functional, once it is predicted to gain under 4 meV more in the first or 8 meV in the second, and that gain is counted. One that runs out of steps may have up to 50 meV left. The size correction (after Kumagai and Oba) uses a static permittivity of 14.0 to 14.2 by axis.", "Only the nearest neighbours are listed, so longer bonds may be left out.", "A shallow level's depth isn't the hybrid's own, since the model takes its mass and permittivity from the study in r²SCAN."], "caution": "Some of these results are doubtful; see the notes after them.", "values": {"host_band_gap_eV": 1.36, "stable_charges": [0, -1], "transition_levels": [{"charges": "0/-1", "above_valence_band_eV": 0.02, "below_conduction_band_eV": 1.34, "kind": "shallow acceptor"}]}, "structure": {"cell": {"a": 5.733, "c": 11.356}, "sites": [["Zn", "2a", 0, 0, 0], ["Zn", "2c", 0, 0.5, 0.25], ["Sn", "2b", 0, 0, 0.5], ["Si", "2d", 0, 0.5, 0.75], ["As", "8g", 0.2297, 0.2454, 0.8672]], "relaxed_in": "r²SCAN", "starting_structure": "a calculated one from the Open Quantum Materials Database"}, "ground_state": {"method": "r²SCAN", "program": "our DFT code", "energy_above_hull_meV_per_atom": 7, "magnetic_order": "none"}, "notes_on_the_results": {"notes": ["VASP then ran HSE06 on two of the defect's structures and on the perfect cell, with the atoms held. Those are the states that were stable in r²SCAN or might become so, and the hybrid hasn't tested any other charge. The valence-band top is the perfect cell's highest level, moved by r²SCAN's step from its k-point to the true top, and the gap of 1.4 eV is HSE06's by our DFT code. These values leave out spin–orbit coupling, which narrows the ground state's gap by 0.10 eV.", "As the Fermi level rises through the gap, the defect's charge goes from 0 to −1. (0/−1) is shallow: no deeper state of its hole was found, and a hydrogen-like model with a calculated band mass of 0.36 free-electron masses binds it by roughly 0.024 eV. No positive state was found to be stable in the gap.", "Counting from the valence-band top, the study from r²SCAN's energies, in the same gap, has (0/−1) shallow, about 0.024 eV from the valence-band top by a hydrogen-like model.", "At a charge of −1, it has 4 As at 2.46 Å, where Sn had 4 As at 2.61 Å.", "In HSE06 some of the charge is in a band at a charge of 0, so that state is left out.", "These further numbers aren't settled. A state at a charge of 0 isn't counted, since some of the charge is in a band. If it is counted, then by HSE06's own states, at 0 and −1, (0/−1) lies 0.11 eV above the valence-band top. The energy of so spread a hole depends on the cell. At its one k-point, the perfect crystal's highest filled level lies 0.16 eV below the valence-band top, and the hole gains up to 0.12 eV by exchange with itself.", "The remaining notes are on the crystal's structure and ground state.", "At its size, the gap in r²SCAN is typically 20 to 40% too narrow, by our tests, and can be under half the real one."]}, "run_times": {"this_property": ["Our DFT code, r²SCAN single point (8 atoms, 4×4×4 k-mesh): 9 s on 4 vCPUs (AMD EPYC).", "Our DFT code, HSE06 single point with band energies (8 atoms, 75 k-points, bands at 3 k-points): 60 s on 16 vCPUs (AMD EPYC).", "Our DFT code, r²SCAN single point with band energies (8 atoms, 5×5×5 k-mesh, bands at 4 k-points): 12 s on 4 vCPUs (AMD EPYC).", "Our DFT code, r²SCAN DFPT Γ-point phonons, permittivity and Born charges with their ground state (8 atoms, 128 k-points, further k-points of its own for the field's response): 63 s on 16 vCPUs (AMD EPYC).", "pydefect, finite-size charge corrections, 9 runs: 2 s each on 4 vCPUs (AMD EPYC), summing to 18 s.", "Its runs, timed or not, include those on the perfect crystal, and the semilocal search for the defect's structures."]}}